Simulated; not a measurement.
{"formula": "CoNi2Sb6", "space_group": "P-31m", "property": "relaxed structure and formation energy", "method": {"name": "r²SCAN", "program": "dft", "known_error": "On compounds other than oxides and halides in our tests, it missed measured formation enthalpies by 0.06 eV per atom and volumes by 1.6% on average. Its competing phases and elements may have used any of our builds. Put on one zero, their energies agreed within 0.13 meV per atom in nine of ten, but about one magnetic run in fifty ended in another state."}, "notes": ["A learned potential took the relaxation's first steps, and DFT finished it. No distortion of lower symmetry was looked for, except any that an order of spins or orbitals brings, so the crystal may be unstable against one.", "The values with spin–orbit coupling rest on a further run, with no atom moved. All the others leave it out.", "The hull is built from a list of measured and predicted phases of these elements, in the same method. Most of those were relaxed by a learned potential and then loosely by DFT, which in a few left the potential's cell as it was.", "In our tests the cohesive energies of 22 transition metals missed by 0.4 eV per atom on average, and a compound carries its elements' errors in proportion.", "The states at the Fermi level are averaged over about 0.1 eV.", "Our list of phases has no other structure of this formula, so none was compared.", "r²SCAN puts the magnetic metals Cr, Fe and Co too low in energy beside many of their compounds, so one that has been made can seem unstable, most of all where that element is among its competing phases. In our tests, the formation energies of CoSb, Co₂P, Zr₂Co, HfCo₂, FeGe, FeSi and Cr₃Si lay about 0.1 to 0.2 eV per atom above measured ones, but those of Pt's alloys with Cr or Fe (CrPt₃, FePt, FePt₃ and Fe₃Pt) lay about as far below."], "values": {"formation_energy_eV_per_atom": -0.125, "energy_above_hull_meV_per_atom": 59, "cohesive_energy_eV_per_atom": 3.38, "band_gap_eV": 0.0, "states_at_fermi_level_per_eV_per_atom": 0.28, "unenhanced_sommerfeld_coefficient_mJ_per_K2_per_mol_of_atoms": 0.66, "density_g_per_cm3": 8.05, "volume_Å3_per_atom": 20.78, "magnetic_order": "none", "formation_energy_with_spin_orbit_eV_per_atom": -0.122, "band_gap_with_spin_orbit_eV": 0.0, "states_at_fermi_level_with_spin_orbit_per_eV_per_atom": 0.27, "dimensions_of_bonding": 3, "is_polar": false, "nearest_neighbours_Å": {"Ni–Sb": 2.52, "Co–Sb": 2.54}, "neighbours": {"Co": "6 Sb at 2.54 Å [octahedron, angles 81 to 99°]", "Ni": "6 Sb at 2.52 Å [octahedron, angles 83 to 95°]", "Sb": "2 Ni at 2.52 Å, 1 Co at 2.54 Å and 1 Sb at 3.17 Å"}, "shortest_distances_of_other_pairs_Å": {"Ni–Ni": 3.78}, "lowest_mixture_of_other_formulas": [{"formula": "CoSb3", "space_group": "Im-3", "share_of_atoms": 0.444, "formation_energy_eV_per_atom": -0.142, "structure_is_from": "the Materials Project"}, {"formula": "NiSb2", "space_group": "Pnnm", "share_of_atoms": 0.333, "formation_energy_eV_per_atom": -0.193, "structure_is_from": "the Materials Project"}, {"formula": "NiSb", "space_group": "P6_3/mmc", "share_of_atoms": 0.222, "formation_energy_eV_per_atom": -0.255, "structure_is_from": "the Materials Project"}], "energy_above_that_mixture_meV_per_atom": 59}, "structure": {"cell": {"a": 6.55, "c": 5.032}, "sites": [["Co", "1a", 0, 0, 0], ["Ni", "2d", "1/3", "2/3", 0.5], ["Sb", "6k", 0.3421, 0, 0.2392]], "relaxed_in": "r²SCAN", "before_relaxation": {"source": "a calculated one from the Alexandria database", "space_group": "P-31m", "cell": {"a": 6.588, "c": 5.075}, "sites": [["Co", "1a", 0, 0, 0], ["Ni", "2d", "1/3", "2/3", 0.5], ["Sb", "6k", 0.3423, 0, 0.2377]]}}, "notes_on_the_results": {"notes": ["The formation energy is relative to ferromagnetic fcc Co (lower in r²SCAN than its usual form), ferromagnetic fcc Ni and rhombohedral Sb.", "No lower state came from starting with parallel or opposed spins."]}, "run_times": {"relaxation_and_ground_state": ["The learned potential PET-OMat, first guess at the structure, which DFT may not use (9 atoms): 11 s on 4 vCPUs (AMD EPYC).", "r²SCAN single point, 7 runs (9 atoms): from 8 s (252 k-points, light settings) to 18 s (252 k-points, spin-polarised, light settings) on 4 vCPUs (AMD EPYC), summing to 1.7 min.", "r²SCAN single point, 3 runs (18 atoms, spin-polarised, light settings): from 14 s to 27 s (both of those: 144 k-points) on 16 vCPUs (AMD EPYC), summing to 67 s.", "r²SCAN relaxation, 2 runs (9 atoms): 11 s (640 k-points, 4 steps) and 13 s (288 k-points, 7 steps) on 16 vCPUs (AMD EPYC).", "r²SCAN single point with band energies (9 atoms, 288 k-points, bands at 157 k-points): 10 s on 16 vCPUs (AMD EPYC).", "r²SCAN single point with density of states (9 atoms, 96 k-points, 768-point k-mesh for the density of states): 19 s on 4 vCPUs (AMD EPYC).", "r²SCAN+SOC single point with density of states (9 atoms, 96 k-points, 768-point k-mesh for the density of states): 20 s on 16 vCPUs (AMD EPYC).", "Together these used 41 vCPU-minutes."]}}